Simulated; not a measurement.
{"formula": "LuNbO4", "space_group": "P2/c", "property": "point defect", "of": {"defect": "Lu vacancy"}, "method": {"name": "r²SCAN supercell at one k-point, searched from several starting structures in PBEsol, corrected for its size, and set against HSE06's band edges", "program": "VASP 6.6.1, with our DFT code for the band edges and the permittivity, and pydefect 0.10.1 for the correction"}, "notes": ["Charges from +3 to −3 were calculated, in a supercell of 96 atoms whose images lie 10.7 Å apart. There, at one mean-value k-point, away from Γ, VASP relaxed 47 defect structures with PBEsol, and then, with r²SCAN, the best at each charge that the defect held. A relaxation stops, often at its first step in the second functional, once it is predicted to gain under 4 meV more in the first or 8 meV in the second, and that gain is counted. One that runs out of steps may have up to 50 meV left. The size correction (after Kumagai and Oba) uses a static permittivity of 15 to 23 by axis.", "At a charge of −1 or above, the vacancy's holes can bond the anions around it in many ways. So further starting structures brought those anions together, or moved one towards the empty site. The most promising new structures, if any, were also relaxed in r²SCAN, and count where it finds them clearly lower. A still lower one isn't ruled out.", "Each charge's spin was chosen at a k-point that splits degenerate levels, and in PBEsol unless another came close there, so a higher one may be the true one. Only the nearest neighbours are listed, so longer bonds may be left out. In such a compound of Nb, HSE06's gap may be too wide as well as too narrow, and the levels' depths err with it. The edges' error also passes into the formation energies of charged states, and of those with a shallow or localised carrier.", "The remaining notes are on the crystal's structure and ground state.", "In a wide-gap oxide of Ti, V, Nb, Ta, Mo or W, the gap in r²SCAN is typically 0 to 15% below the measured edge of absorption, by our tests."], "caution": "Some of these results are doubtful; see the notes after them.", "structure": {"cell": {"a": 5.051, "b": 5.358, "c": 5.246, "beta": 95.29}, "sites": [["Lu", "2e", 0, 0.2409, 0.25], ["Nb", "2f", 0.5, 0.7088, 0.25], ["O", "4g", 0.2503, 0.0744, 0.5891], ["O", "4g", 0.2605, 0.4403, 0.9799]], "relaxed_in": "r²SCAN", "starting_structure": "a calculated one from the Materials Project"}, "values": {"host_band_gap_eV": 4.97, "stable_charges": [2, 1, 0, -3], "further_charges_may_be_stable": true, "transition_levels": [{"charges": "+2/+1", "above_valence_band_eV": 0.87, "below_conduction_band_eV": 4.1}, {"charges": "+1/0", "above_valence_band_eV": 1.13, "below_conduction_band_eV": 3.85}, {"charges": "0/-3", "above_valence_band_eV": 1.39, "below_conduction_band_eV": 3.58}], "formation_energy_with_fermi_level_at_valence_band_top_eV": {"+3": 4.08, "+2": 3.79, "+1": 4.67, "0": 5.79, "-1": 7.18, "-3": 9.95}, "formation_energy_with_fermi_level_in_mid_gap_eV": 2.49, "growth_for_these_energies": {"favours_the_defect": "most", "chemical_potentials_from_elements_at_0_K_eV": {"Lu": -8.76}, "in_equilibrium_with": ["O₂ gas at 1000 K and 1 bar", "solid Nb₂O₅ from the Materials Project"]}, "opposite_growth": {"chemical_potentials_from_elements_at_0_K_eV": {"Lu": -3.21}, "in_equilibrium_with": ["solid Lu₂O₃ from the Materials Project", "solid NbO from the Materials Project"], "adds_to_formation_energy_eV": 5.55}, "unpaired_electrons": {"+2": 1, "+1": 2, "0": 1, "-3": 0}, "capture_of_a_carrier": {"charge_before": 0, "captures": "electron", "zero_phonon_line_eV": 3.58, "relaxation_energy_eV": 1.26, "mean_phonon_energy_meV": 72, "huang_rhys_factor": 17.5, "classical_barrier_to_nonradiative_capture_eV": 1.07, "emission_peak_if_radiative_eV": 2.32, "emission_width_at_300_K_eV": 0.76}}, "ground_state": {"method": "r²SCAN", "program": "our DFT code", "energy_above_hull_meV_per_atom": 0, "magnetic_order": "none"}, "notes_on_the_results": {"notes": ["Aligned by the mean electrostatic potential, HSE06's valence-band top lies 0.74 eV below r²SCAN's, and its conduction-band bottom 0.44 eV above r²SCAN's, whose gap is 3.80 eV with the supercell's settings. Unless it is said below, a deep level stays put while those edges move, so its depth changes by that edge's shift.", "The level (0/−3) takes more than one electron at once (negative U), and there the charge −1 lies 0.00 eV higher and −2 lies 0.19 eV higher with its hole self-trapped (and its self-interaction taken out).", "At a charge of −3, its 8 nearest O (at first 2.27 to 2.41 Å away) move about 0.15 Å outwards. At a charge of 0, with one unpaired electron and 88% of the atoms' spin on two O, one O atom nearby moves 1.4 Å, and then has 1 O at 1.34 Å. At a charge of +1, with two unpaired electrons and 86% of the atoms' spin on two O, one O atom nearby moves 1.3 Å towards the site, and then has 1 O at 1.23 Å. At a charge of +2, with one unpaired electron and 72% of the atoms' spin on two O, one O atom nearby moves 2.0 Å, into the empty site, and then has 2 O at 1.36 to 1.40 Å.", "At a charge of +3 it or the atoms near it can rearrange, but the best such structure that was found misses being stable by 0.29 eV where it comes nearest: one O atom nearby moves 1.7 Å towards the site, and then has 1 O at 1.37 Å, while one other O atom moves 1.0 Å, and 4 atoms have between them formed 2 O–O bonds of 1.37 to 1.42 Å.", "At a charge of 0 the defect can capture an electron from the conduction-band bottom, which frees 3.58 eV. The atoms then move, by 2.8 amu^½ Å in mass-weighted distance, and give 1.26 eV to phonons, so the emission peaks at 2.32 eV. Of that relaxation, 0.29 eV is the correction for the cell's size, mostly for the ions' polarisation beyond it. The motion and its forces are only those within the cell. By the forces that set off that motion, the phonons' mean energy is 72 meV, and so the Huang–Rhys factor is 18. That makes the band 0.71 eV wide at half its height in the cold, and 0.76 eV at 300 K. The two states' parabolas cross 1.1 eV up, which is the classical barrier to capture without light. Any error in HSE06's gap passes into these energies. This capture is at the level (0/−1), 1.39 eV above the valence-band top and 3.58 eV below the conduction-band bottom. That isn't among the levels above, since the state at a charge of −1 misses being stable by 0.00 eV where it comes nearest. In that state, one O atom nearby moves 1.3 Å, and then has 1 O at 1.46 Å. Stiff modes rule the phonons' mean energy, so the Huang–Rhys factor is a lower bound. The electron is taken from its band's edge, though by this method it first traps itself in this crystal, by 0.54 eV, which would lower the zero-phonon line by as much. In our tests in GaN, this method's emission peaks were 0.15 to 0.9 eV too low.", "With the Fermi level at the valence-band top, the formation energy is 8.75 eV at a charge of −2. By these runs that charge is never stable.", "O₂ is taken as no richer than at 1000 K and 1 bar, and all else is at 0 K. With the Fermi level less than 1.65 eV below the conduction-band bottom its energy is below zero, so it would form until it had pushed the Fermi level back.", "Another form of this crystal is 5 meV per atom lower, so this one may be unstable to a distortion that this supercell can't hold."], "on_the_method": {"known_error": "This sort of defect wasn't checked systematically, but donors' levels deeper than 0.1 eV were 0.4 eV from measured ones on average, and anion vacancies' 0.6 eV; formation energies were 0.5 eV off for Schottky and Frenkel pairs, nearly all in halides, and a like calculation of neutral oxygen vacancies was 0.8 eV off."}}, "run_times": {"this_property": ["Our DFT code, r²SCAN single point (12 atoms, 72 k-points): 8 s on 4 vCPUs (Intel Xeon).", "Our DFT code, HSE06 single point with band energies (12 atoms, 40 k-points, bands at 3 k-points): 52 s on 16 vCPUs (AMD EPYC).", "Our DFT code, r²SCAN single point with band energies (12 atoms, 160 k-points, bands at 4 k-points): 13 s on 4 vCPUs (Intel Xeon).", "Our DFT code, r²SCAN DFPT Γ-point phonons, permittivity and Born charges with their ground state (12 atoms, 72 k-points, further k-points of its own for the field's response): 25 s on 16 vCPUs (AMD EPYC).", "pydefect, finite-size charge corrections, 61 runs: 2 to 5 s each on 4 vCPUs, summing to 3.1 min.", "Its runs, timed or not, include those on the perfect crystal, and any on an element, but not those behind its hull of competing phases."]}}